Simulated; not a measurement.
{"formula": "Fe4InSb12", "space_group": "Im-3", "property": "magnetic ground state among collinear orders", "method": {"name": "r²SCAN", "program": "dft", "known_error": "On metals of V to Ni other than oxides and halides in our tests, it told rightly whether a magnet has a net moment or is an antiferromagnet in 82 of 96, made strong magnets' net moments 14% too large on average, and gave moments to 13 of 22 that have no magnetic order. Its competing phases and elements may have used any of our builds. Put on one zero, their energies agreed within 0.13 meV per atom in nine of ten, but about one magnetic run in fifty ended in another state."}, "notes": ["The moments are spins alone, and a site's is that within a sphere whose radius is about 0.4 of its atom's shortest bond.", "The values with spin–orbit coupling rest on a further run, with no atom moved and the spins started along c. All the others leave it out.", "r²SCAN puts the magnetic metals Cr, Fe and Co too low in energy beside many of their compounds, so one that has been made can seem unstable, most of all where that element is among its competing phases.", "Plain r²SCAN's moments in the antiferromagnetic metals that we tested were about right where the measured ones are large, but 1 to 2 μB too high where those are about 2 μB or less. Plain r²SCAN also gives moments, small or large, to many metals that have no magnetic order."], "caution": "Some of these results are doubtful; see the notes after them.", "values": {"magnetic_order": "antiferromagnetic", "kind_of_order_is_decided_in_this_method": true, "net_moment_μB_per_formula_unit": 0.0, "site_moments_μB": {"Fe": [1.71, -1.71]}, "with_spin_orbit": {"sizes_of_spin_moments_μB": {"Fe": 1.73}}, "without_it_on_the_same_k_points": {"sizes_of_spin_moments_μB": {"Fe": 1.72}}, "list_of_orders": [{"order": "the ground state's order (spins opposed in all of the Fe–Fe pairs at 4.61 Å)", "energy_meV_per_magnetic_atom": -60}, {"order": "spins opposed in 2/3 of the Fe–Fe pairs at 4.61 Å", "energy_meV_per_magnetic_atom": -43}, {"order": "spins opposed in half of the Fe–Fe pairs at 4.61 Å", "energy_meV_per_magnetic_atom": -35}, {"order": "spins opposed in 1/3 of the Fe–Fe pairs at 4.61 Å", "energy_meV_per_magnetic_atom": -33}, {"order": "parallel spins (1.2 μB on Fe)", "energy_meV_per_magnetic_atom": 0}]}, "structure": {"cell": {"a": 9.246}, "sites": [["Fe", "8c", 0.25, 0.25, 0.25], ["In", "2a", 0, 0, 0], ["Sb", "24g", 0, 0.1583, 0.3383]], "relaxed_in": "r²SCAN", "starting_structure": "a calculated one from the Alexandria database"}, "ground_state": {"method": "r²SCAN", "program": "dft", "energy_above_hull_meV_per_atom": 78}, "notes_on_the_results": {"notes": ["By their coarse meshes of k-points, the list's energies can be several meV off.", "Spins are opposed in all of the Fe–Fe pairs at 4.62 Å and in none at 6.54 Å. The spins form alternating (111) layers, 2.7 Å apart.", "This is the lowest state found from 11 collinear starts. The list's distances and energies, per Fe, are from rougher runs with fewer k-points, on the structure relaxed from parallel spins. With the two compared states relaxed and with the full k-points, this state lies 71 meV per Fe below parallel spins. The list leaves out the state without moments, which lies at +274."]}}